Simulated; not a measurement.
{"formula": "Sc4SeS2", "space_group": "R-3m", "property": "dilute substitutional solute", "of": {"solute": "In"}, "method": {"name": "r²SCAN supercell, relaxed in a fixed cell and corrected for its strain", "program": "dft", "known_error": "In pure non-magnetic metals, plain r²SCAN missed 22 measured heats of solution by 0.13 eV on average and up to 0.5, 32 changes of volume by 0.6 Å³ and up to 3.8, with transition metals' the worst, and 18 bindings with a vacancy by 0.07 eV and up to 0.2, and all three heats at saturation were 0.3 to 0.7 eV too high; no compound was checked."}, "notes": ["One atom of In took the place of one of Se or S or Sc in a supercell of 49 atoms that repeats every 9.7 Å, and the atoms were relaxed in the fixed cell. Each of four unlike sites was calculated.", "An element's sites are numbered in the order in which the structure lists them."], "structure": {"cell": {"a": 3.664, "c": 35.756}, "sites": [["Sc", "6c", 0, 0, 0.1302], ["Sc", "6c", 0, 0, 0.2841], ["Se", "3a", 0, 0, 0], ["S", "6c", 0, 0, 0.4223]], "relaxed_in": "r²SCAN", "starting_structure": "a calculated one from the Alexandria database"}, "values": {"replaces": "Se", "heat_of_solution_from_its_element_eV": -0.09, "chemical_potential_of_the_replaced_atom_for_that_heat_from_its_element_eV": -3.82, "heat_of_solution_at_saturation_eV": 1.44, "change_of_volume_Å3_per_solute_atom": 7.8}, "ground_state": {"method": "r²SCAN", "program": "dft", "energy_above_hull_meV_per_atom": 33, "magnetic_order": "none"}, "notes_on_the_results": {"notes": ["Its heat of solution on Se is −0.09 eV, counted from tetragonal In (space group I4/mmm), so dissolving it gives off heat. By these energies the host lies above a mixture of other phases, and so can't grow in equilibrium. The conditions that those would set stand in for its growth, with a chemical potential, counted from the element at 0 K, of −3.82 eV for Se. The heat would be 0.01 eV on S, 1.00 eV on Sc1 and 3.87 eV on Sc2. At saturation the heat on Se is 1.44 eV, with chemical potentials, counted from the elements at 0 K, of −1.53 eV for In and −3.82 eV for Se, in equilibrium with elemental Sc, solid ScS (structure by analogy), solid Sc₂SeS (structure by analogy) and solid Sc₃In from the Materials Project. That heat depends on how stable solid ScS and solid Sc₂SeS really are, for which only a predicted structure was used. The higher the heat at saturation, the less dissolves. The host lies 33 meV per atom above its competing phases of other formulas, and is taken as level with them for the chemical potentials, which is a convention: setting them by the host and some of those phases could move a heat by many times that much.", "With the In on Se, relaxing moves the nearest atoms: 6 Sc by 0.02 Å outwards. The In stays on the site, and as nearest neighbours has 6 Sc at 2.77 Å. By the cell's stress and the host's bulk modulus, each atom of In would swell the crystal by 7.8 Å³, or 40% of a mean atom's volume. For the fixed cell's strain, 0.01 eV has been taken off its energy there. This state has no moments, and no run started with one on the solute.", "On S the In would change the volume by +11.7 Å³, ends 0.88 Å off the site, and has 6 Sc at 2.72 to 3.04 Å. On Sc1 it would change the volume by +6.2 Å³, ends 0.71 Å off the site, and has 3 Sc at 2.94 Å and 3 S at 3.13 Å. On Sc2 it would change the volume by +14.7 Å³, and has 3 S at 2.73 Å and 3 Se at 2.82 Å.", "No site between the atoms was calculated. Each cell was relaxed again after the In had been pushed 0.3 Å off its place, so that no symmetry could hold it. That gained no more than 0.02 eV. A lower form may still have been missed. Zero-point motion and the entropy of vibrations are left out."]}, "run_times": {"this_property": ["Choice of a supercell: 3 s on 16 vCPUs (Intel Xeon).", "r²SCAN single point (7 atoms, 1,176 k-points): 35 s on 16 vCPUs (AMD EPYC).", "r²SCAN single point, 10 runs: from 33 s (7 atoms, 1,176 k-points) to 14 min (49 atoms, 168 k-points, spin-polarised) on 16 vCPUs (AMD EPYC), summing to 27 min.", "r²SCAN relaxation in a fixed cell, 13 runs (49 atoms, 18 k-points): from 21 s (4 steps) to 4.1 min (spin-polarised, 7 steps) on 16 vCPUs, summing to 14 min.", "Together these used 11 vCPU-hours.", "Its runs, timed or not, include those on the perfect crystal, but not any shared ones behind its elements' energies and its competing phases."]}}